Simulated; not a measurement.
{"formula": "CuSbSe3", "space_group": "Cmc2_1", "property": "Mössbauer parameters", "of": {"nucleus": "121Sb"}, "method": {"name": "r²SCAN+rVV10", "program": "dft", "known_error": "In our tests its isomer shifts missed 16 measured ones by 0.5 mm/s on average, and its quadrupole couplings missed 83 measured ones of various elements, three of them Sb's, by 10% in the median."}, "notes": ["The parameters are for atoms at rest. Velocities are for the γ ray of 37.13 keV. The coupling is eQVzz, for the ground level's tabulated quadrupole moment Q of −543 mb (Stone, IAEA, INDC(NDS)-0833, 2021).", "The isomer shift is against InSb, from the density at the nucleus by a straight line that is fitted to the measured shifts of 16 sites. In our tests that line put InSb itself at +0.47 mm/s, and not at zero. How well it ranks similar crystals hasn't been tested.", "Spin–orbit coupling is left out, which can move the gradients at and beside Sb. In our tests it moved some heavy elements' by next to nothing, and Bi's in Bi₂Se₃ by over half."], "structure": {"cell": {"a": 3.944, "b": 19.008, "c": 6.406}, "sites": [["Cu", "4a", 0, 0.1211, 0], ["Sb", "4a", 0, 0.3461, 0.0398], ["Se", "4a", 0, 0.0818, 0.3448], ["Se", "4a", 0, 0.2237, 0.7892], ["Se", "4a", 0, 0.4332, 0.3574]], "relaxed_in": "r²SCAN+rVV10", "starting_structure": "a calculated one from the Alexandria database"}, "values": {"sites": {"Sb": {"isomer_shift_mm_per_s": -3.17, "quadrupole_coupling_mm_per_s": 2.88, "Vzz_1e21_V_per_m2": -6.57, "asymmetry": 0.54, "Vzz_axis": "towards a neighbouring Se"}}}, "ground_state": {"method": "r²SCAN+rVV10", "program": "dft", "energy_above_hull_meV_per_atom": 107, "magnetic_order": "none"}, "notes_on_the_results": {"notes": ["By Löwdin's projections, Sb's valence shell holds 1.71 s and 2.55 p electrons, of which the p orbital along the axis of Vzz holds 0.86 electrons, and the two across it 0.84 each on average. These counts move charge from anions to cations, so they compare only between sites with like neighbours, and to about 0.03 electron. In our tests an imbalance of under 0.2 electron followed the gradient poorly. In a few test crystals an s electron was worth about −19 mm/s of shift, and a p electron +1."]}, "run_times": {"this_property": ["r²SCAN+rVV10 single point with electric field gradients, 2 runs (10 atoms): 37 s (864 k-points) and 49 s (1,620 k-points) on 16 vCPUs (AMD EPYC).", "r²SCAN+rVV10 single point (10 atoms, 360 k-points): 32 s on 16 vCPUs (AMD EPYC).", "Together these used 31 vCPU-minutes."]}}